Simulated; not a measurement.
{"formula": "GeP2Se6", "space_group": "R3", "property": "dielectric response", "method": {"name": "r²SCAN perturbation theory for the field, and r²SCAN+rVV10 finite displacements for the vibrations, at 0 K", "program": "dft", "known_error": "In our tests against measurements, in r²SCAN, electronic permittivities of main-group and closed-shell compounds were typically 4% too high (65 crystals), and static ones under 20 were 4% off (85, mostly measured at room temperature)."}, "notes": ["In our tests on crystals that have gaps under 1.5 eV and no Pb or Bi, the electronic permittivity was up to 40% off.", "The indices and the reflectance, at normal incidence, hold well below the gap and above the vibrations, and the polarisability is by Clausius and Mossotti's relation. A single permittivity is a mean over directions, and the single index and the reflectance follow from the mean electronic permittivity. The principal indices are listed lowest first, and the birefringence is their spread.", "Tensors have x along a and y in the plane of a and b, and a Born tensor is that of the atom at its site's listed position, with a row for each direction of the field. An element's sites are numbered in the structure's order.", "The listed frequencies are harmonic, at Γ and transverse, with each degenerate set given once. Stability away from Γ wasn't calculated.", "The static permittivity is for a cell that keeps its shape, so it leaves out any part from a piezoelectric strain."], "caution": "Some of these results are doubtful; see the notes after them.", "values": {"static_permittivity": 14.5, "electronic_permittivity": 9.81, "ionic_permittivity": 4.71, "refractive_index": 3.13, "principal_refractive_indices": [2.633, 3.355, 3.355], "birefringence": 0.721, "reflectance_below_the_gap": 0.266, "electronic_polarisability_Å3_per_formula_unit": 39.7, "static_permittivity_tensor": [[17.9, 0, 0], [0, 17.9, 0], [0, 0, 7.74]], "electronic_permittivity_tensor": [[11.3, 0, 0], [0, 11.3, 0], [0, 0, 6.93]], "born_charges_e": [{"site": "Ge", "mean": 4.04, "tensor": [[4.6, 0.03, 0], [-0.03, 4.6, 0], [0, 0, 2.93]]}, {"site": "P1", "mean": 1.88, "tensor": [[2.61, 1.21, 0], [-1.21, 2.61, 0], [0, 0, 0.42]]}, {"site": "P2", "mean": 1.84, "tensor": [[2.53, -1.2, 0], [1.2, 2.53, 0], [0, 0, 0.45]]}, {"site": "Se1", "mean": -1.32, "tensor": [[-1.33, -0.04, 0.19], [-0.14, -1.95, -0.27], [0.09, -0.3, -0.68]]}, {"site": "Se2", "mean": -1.26, "tensor": [[-1.77, 0.12, 0.03], [0.25, -1.44, -0.31], [0.07, -0.18, -0.58]]}], "infrared_active_frequencies_cm-1": [60, 76, 87, 89, 123, 127, 136, 154, 164, 174, 215, 216, 316, 424, 436, 471], "permittivity_that_each_adds": [0.05, 0.04, 1.59, 0.0, 0.28, 0.04, 0.55, 0.0, 0.03, 1.52, 0.02, 0.11, 0.05, 0.33, 0.09, 0.0], "other_optical_frequencies_cm-1": [], "highest_polar_longitudinal_frequency_cm-1": 471}, "structure": {"cell": {"a": 6.245, "c": 19.825}, "sites": [["Ge", "3a", 0, 0, 0], ["P", "3a", 0, 0, 0.2759], ["P", "3a", 0, 0, 0.3878], ["Se", "9b", 0.0048, 0.3181, 0.084], ["Se", "9b", 0.005, 0.6907, 0.9147]], "relaxed_in": "r²SCAN+rVV10", "starting_structure": "a calculated one from the Alexandria database"}, "ground_state": {"method": "r²SCAN+rVV10", "program": "dft", "energy_above_hull_meV_per_atom": 5, "magnetic_order": "none"}, "notes_on_the_results": {"notes": ["The least direct gap is only 0.72 eV in r²SCAN+rVV10, whose gaps are usually too narrow, so the electronic permittivity and the figures that grow with it may be too large. In our tests r²SCAN's ε∞ was 7% above measurement in GaAs, but 29% in Cu₂O, whose band edge has d states.", "Of the 4.71 that the ions add to the mean permittivity, 1.59 comes from the vibration at 87 cm⁻¹ (kinetic energy 89% Se), 1.52 from that at 174 cm⁻¹ (65% Se and 32% Ge) and 0.55 from that at 136 cm⁻¹ (55% Se and 41% Ge). The polar vibrations' mean frequency, weighted by what each adds and taken over inverse squares, is 121 cm⁻¹. That leaves out those under 87 cm⁻¹, which together add only 0.09.", "The lowest optical vibration's kinetic energy is 97% Se, and the highest one's 96% P.", "The remaining notes are on the crystal's structure and ground state.", "At its size, the gap in r²SCAN+rVV10 is typically 20 to 40% too narrow, by our tests, and can be under half the real one."]}, "run_times": {"this_property": ["r²SCAN+rVV10 finite-difference Γ-point phonons with their ground state (9 atoms, 196 k-points): 1.7 min on 16 vCPUs (AMD EPYC).", "r²SCAN DFPT permittivity and Born charges with their ground state (9 atoms, 196 k-points, further k-points of its own for the field's response): 92 s on 16 vCPUs (AMD EPYC).", "Together these used 51 vCPU-minutes."]}}